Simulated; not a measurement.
{"formula": "RbZn2AsH2", "space_group": "Cmcm", "property": "spin–orbit splittings at the band edges", "method": {"name": "r²SCAN with spin–orbit coupling", "program": "dft", "known_error": "In our tests on 11 semiconductors with no atom heavier than tellurium, r²SCAN's split-off energies were typically 5% under the measured ones (in Carrier and Wei, arXiv:cond-mat/0403409), while its gaps are usually too narrow, and its spin splittings have had only one test against measurement (Sakano et al., arXiv:1205.3005)."}, "notes": ["The bands, and so the gap, were made self-consistent with spin–orbit coupling, with no atom moved.", "The crystal has an inversion, which with time reversal keeps every level twofold, so no band's spins are split.", "Coordinates of k are in the reciprocal axes of the conventional cell.", "The remaining notes are on the crystal's structure and ground state.", "The gap in r²SCAN is typically 20 to 30% too narrow, by our tests."], "values": {"r²SCAN_gap_without_the_coupling_eV": 2.02, "r²SCAN_gap_with_the_coupling_eV": 2.01, "valence_top_at": "Γ", "conduction_bottom_at": "near k = (0.5, 0, 0)", "valence_spin_splitting_meV": 0, "valence_spin_splitting_coefficient_α_eV_Å": 0, "conduction_spin_splitting_meV": 0, "conduction_spin_splitting_coefficient_α_eV_Å": 0}, "structure": {"cell": {"a": 7.665, "b": 12.932, "c": 5.012}, "sites": [["Rb", "4c", 0, 0.1819, 0.25], ["Zn", "8e", 0.3267, 0, 0], ["As", "4c", 0, 0.6352, 0.25], ["H", "8g", 0.1926, 0.9492, 0.25]], "relaxed_in": "r²SCAN", "starting_structure": "a calculated one from the Alexandria database"}, "ground_state": {"method": "r²SCAN", "program": "dft", "energy_above_hull_meV_per_atom": 27, "magnetic_order": "none"}, "notes_on_the_results": {"notes": ["Without the coupling, neither edge is a threefold level that lies clear of the other bands, so no split-off energy is given.", "The remaining notes are on the crystal's structure and ground state.", "The crystal's relaxation began in space group P2_1/m with 12 atoms in the primitive cell, and ended within 0.03 Å of the higher symmetry of space group Cmcm."]}, "run_times": {"this_property": ["r²SCAN+SOC single point with band energies (12 atoms, 45 k-points, with a search for the band edges over many further k-points): 7 s on 16 vCPUs (Intel Xeon)."]}}